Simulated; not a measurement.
{"formula": "Rb3LiPu2O6", "space_group": "C2/m", "property": "orbital make-up of the electronic states", "method": {"name": "r²SCAN+U (U = 1 eV on Pu), with Löwdin's projections of the states", "program": "dft", "known_error": "We haven't tested it with a U on an f shell, and without a U another choice of orbitals often changes a share by 10 to 60% of itself, and typically moves a centre by 0.1 eV, or by 0.3 for an early metal's d and 0.7 for a metal's p."}, "notes": ["The DFT code projects the states on free atoms' orbitals, made orthogonal by Löwdin's method, and our own script averages over energy, so counts and shares are approximate.", "A shell's centre is the mean energy of the middle 80% of its filled states, over all its element's atoms, and its marks are the means around their 10% and 90% points. Its count includes its share of the bonds, so a formally empty shell has one too.", "What a shell has below the lowest energy that is counted, as in the 2s bands of N, O and F, is left out, so its count can be short.", "Energies are from the valence-band top, and states are counted down to −12 eV, or −17 for Rb 4p. A shell may have gaps between its marks, so its centre is a mean and needn't be a level. Weight in a distant band can pull a mark far out, and the centre too.", "The U lowers the filled states of the shell that it acts on and raises the empty ones, so these figures depend on its size.", "In reality the 5f states of Pu are much changed by spin–orbit coupling and by correlation, which are left out, so their figures are only a rough guide.", "The shares of the highest filled and the lowest empty state are means over any states that are degenerate with them. Those within 0.3 eV can differ, since a flatter band nearby can outweigh that state.", "The rest of the states lies in shells that aren't named, such as most elements' outer s, or in no orbital, as between the atoms. Most metals' empty p shells aren't projected on, so their neighbours' counts and shares take in part of that weight.", "The d shell of Pu is wide enough to take in part of the neighbours' states, so its weight in the filled states can be too high.", "These states are calculated without spin–orbit coupling, which would split Rb 4p.", "The remaining notes are on the crystal's structure and ground state.", "r²SCAN+U can choose the wrong magnetic order, or give one to a crystal that really has none."], "caution": "The crystal's structure or ground state is in some doubt; see the notes after the results.", "values": {"filled_shells": {"Rb 4p": {"electrons_per_atom": 5.9, "centre_eV": -11.27, "lower_mark_eV": -12.1, "upper_mark_eV": -10.8}, "Pu 6d": {"electrons_per_atom": 1.5, "centre_eV": -3.31, "lower_mark_eV": -4.5, "upper_mark_eV": -2.1}, "Pu 5f": {"electrons_per_atom": 4.8, "centre_eV": -1.43, "lower_mark_eV": -3.1, "upper_mark_eV": -0.2}, "O 2p": {"electrons_per_atom": 4.9, "centre_eV": -2.62, "lower_mark_eV": -3.7, "upper_mark_eV": -1.5}}, "shares_within_0.3_eV_of_the_valence_band_top_percent": {"Pu 5f": 64, "O 2p": 32, "Pu 6d": 1, "the rest": 3}, "shares_within_0.3_eV_of_the_conduction_band_bottom_percent": {"Pu 5f": 88, "O 2p": 7, "Pu 6d": 2, "the rest": 3}, "shares_of_the_highest_filled_state_percent": {"Pu 5f": 58, "O 2p": 37, "the rest": 4}, "shares_of_the_lowest_empty_state_percent": {"Pu 5f": 93, "O 2p": 3, "Pu 6d": 2, "the rest": 2}, "other_spins_edge_below_the_valence_band_top_eV": 1.54, "other_spins_edge_above_the_conduction_band_bottom_eV": 1.18, "top_and_bottom_have_opposite_spins": false}, "structure": {"cell": {"a": 13.106, "b": 10.423, "c": 6.211, "beta": 99.61}, "sites": [["Rb", "2a", 0, 0, 0], ["Rb", "2d", 0, 0.5, 0.5], ["Rb", "4g", 0, 0.3489, 0], ["Rb", "4h", 0, 0.1601, 0.5], ["Li", "4i", 0.2627, 0, 0.6557], ["Pu", "8j", 0.2493, 0.1698, 0.2454], ["O", "4i", 0.1615, 0, 0.3627], ["O", "4i", 0.3386, 0, 0.1604], ["O", "8j", 0.1545, 0.1921, 0.909], ["O", "8j", 0.1641, 0.3275, 0.4029]], "relaxed_in": "r²SCAN+U (U = 1 eV on Pu)", "starting_structure": "a calculated one from the Alexandria database"}, "ground_state": {"method": "r²SCAN+U", "program": "dft", "energy_above_hull_meV_per_atom": 40, "magnetic_order": "ferromagnetic", "kind_of_order_is_decided_in_this_method": false}, "notes_on_the_results": {"notes": ["The highest energy at which Rb 4p holds most of the states is −10.58 eV, and the next band begins 6.40 eV above that.", "The remaining notes are on the crystal's structure and ground state.", "The crystal's relaxation began in space group C2/m with 12 atoms in the primitive cell, and didn't keep that symmetry.", "The ground state's moments on plutonium are the spins alone, without the orbital moments that spin–orbit coupling brings. The real moments on plutonium, and their order, may be quite different, or they may vanish.", "The magnetic order is undecided, since an order that lay near or below parallel spins in rougher runs has no final run on this structure.", "The electrons with a U may settle in several states, and this is the lowest that a search found in this cell. An order of f orbitals can distort a crystal far more here than it really does."]}, "run_times": {"this_property": ["r²SCAN+U single point with density of states (24 atoms, 36 k-points, 441-point k-mesh for the density of states, spin-polarised): 3.5 min on 16 vCPUs (Intel Xeon)."]}}